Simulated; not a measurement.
{"formula": "ZnO", "space_group": "P6_3mc", "property": "relaxed structure and ground state", "method": {"name": "PBEsol", "program": "VASP 6.6.1", "in_general": "The crystal is relaxed with density functional theory in VASP, a plane-wave PAW code, using PBEsol, a GGA functional, with spin. DFT starts from a learned potential's guess (PET-MAD or PET-OMat) where that lies near the starting structure, and from the starting structure too where the guess goes far. A few collinear magnetic orders are tried wherever a moment survives, and the relaxation keeps the starting symmetry unless such an order lowers it. All this is at 0 K, for perfectly ordered crystals, without zero-point energy, spin–orbit coupling, a Hubbard U or long-range dispersion forces. VASP gives the energies, forces and stresses, and our own optimiser moves the atoms and the cell, with the stress corrected for the finite cutoff."}, "structure": {"cell": {"a": 3.231, "c": 5.216}, "sites": [["Zn", "2b", "1/3", "2/3", 0], ["O", "2b", "1/3", "2/3", 0.379]], "relaxed_in": "PBEsol", "starting_structure": "a measured one from the Crystallography Open Database", "before_relaxation": {"space_group": "P6_3mc", "cell": {"a": 3.249, "c": 5.206}, "sites": [["Zn", "2b", "1/3", "2/3", 0], ["O", "2b", "1/3", "2/3", 0.379]]}}, "values": {"volume_Å3_per_atom": 11.79, "density_g_per_cm3": 5.73, "formation_energy_eV_per_atom": -1.474, "band_gap_eV": 0.7, "least_direct_gap_eV": 0.7, "magnetic_order": "none"}, "measured": ["Measured at 298 K: a = 3.249 Å and c = 5.206 Å (Schreyer et al., Journal of Applied Crystallography, 2014; COD 2300450). The relaxed volume is 0.9% smaller. In the measured cell, the relaxed fractional coordinates put every atom within 0.01 Å of its measured place."], "notes_on_the_results": {"notes": ["Relaxed ZnO: space group P6_3mc, 4 atoms in the primitive cell, 11.79 Å³ per atom, 5.73 g/cm³", "Neighbours: Zn has 4 O (3 at 1.97 and 1 at 1.98 Å) [ZnO₄ tetrahedron]. O has 4 Zn (3 at 1.97 and 1 at 1.98 Å). The shortest Zn–Zn distance is 3.21 Å.", "Formation energy: −1.474 eV per atom, from hcp Zn (space group P6_3/mmc) and O₂ molecules.", "Magnetism: no moments survive from a start with parallel spins.", "Band gap (PBEsol): 0.70 eV, direct, at Γ."]}, "run_times": {"this_calculation": ["VASP, PBEsol single point, 3 runs (4 atoms): from 9 s (144 k-points, spin-polarised, light settings) to 10 s (486 k-points) on 16 vCPUs (AMD EPYC), summing to 28 s.", "The learned potential PET-OMat, finite-difference Hessian to precondition DFT's relaxation (4 atoms): 13 s on 4 vCPUs (AMD EPYC).", "VASP, PBEsol relaxation (4 atoms, 245 k-points, 3 steps): 18 s on 16 vCPUs (AMD EPYC).", "VASP, PBEsol single point with band energies (4 atoms, 486 k-points, bands at 221 k-points): 20 s on 16 vCPUs (AMD EPYC).", "Together these used 18 vCPU-minutes."]}}